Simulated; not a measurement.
{"material": "amorphous In₅₅Ga₁₇Zn₁₇Si₁₁ oxide", "nominal_atomic_percent": {"Ga": 6.88, "In": 22.27, "O": 59.51, "Si": 4.45, "Zn": 6.88}, "how_its_cells_were_made": "The learned potential PET-MAD-S 1.6 cooled 6 melts of about 102 atoms (starting temperature 3100 to 3400 K) at 68 to 76 K/ps, with its pressure corrected to DFT's, to 45% of their starting temperature, and then to 300 K in a few ps. VASP, in r²SCAN+rVV10 without spin, then relaxed each glass's atoms and volume at 0 K. Springs kept the hot anions from pairing. So fast a quench leaves more disorder than a real glass has, and the composition may really crystallise or unmix.", "cell": "Number 4 of 6. One cell's values scatter about the glass's.", "atoms_in_the_cell": {"Ga": 7, "In": 23, "O": 60, "Si": 4, "Zn": 7}, "structure": {"method": "A learned potential's quench, last relaxed in r²SCAN+rVV10 by our DFT code.", "cubic_cell_side_angstrom": 10.957, "positions_angstrom": {"Ga": [[7.65, 9.77, 4.35], [5.6, 7.95, 5.15], [1.31, 2.06, 5.23], [2.89, 8.86, 1.97], [1.36, 10.01, 6.98], [8.53, 8.47, 10.0], [2.32, 2.82, 8.05]], "In": [[2.58, 3.23, 2.5], [0.77, 8.05, 10.3], [6.53, 0.37, 6.88], [3.43, 10.82, 4.47], [3.22, 5.64, 5.68], [3.59, 0.23, 8.9], [10.16, 9.08, 1.73], [5.38, 5.16, 2.71], [8.35, 3.27, 10.45], [10.73, 4.66, 5.03], [6.64, 2.51, 2.14], [4.47, 2.79, 5.22], [1.04, 6.15, 2.39], [8.96, 5.82, 1.41], [3.45, 6.0, 0.18], [6.32, 5.97, 10.19], [7.04, 0.35, 10.06], [0.61, 3.42, 10.77], [8.64, 2.18, 5.27], [6.81, 4.73, 5.55], [5.81, 3.5, 8.28], [10.25, 1.11, 8.11], [6.47, 8.46, 1.69]], "O": [[8.37, 10.26, 2.64], [1.69, 0.25, 5.6], [6.02, 9.08, 3.69], [8.2, 0.43, 8.33], [3.14, 10.92, 2.32], [7.57, 4.7, 8.86], [8.71, 8.5, 5.18], [2.67, 8.89, 3.93], [1.59, 1.18, 8.46], [8.36, 7.67, 2.24], [6.45, 2.39, 10.04], [10.72, 5.16, 7.0], [10.79, 7.09, 1.0], [9.86, 4.2, 0.58], [0.15, 8.35, 3.49], [5.48, 6.59, 1.15], [8.56, 1.96, 3.14], [4.97, 4.49, 6.54], [1.51, 6.44, 4.52], [0.96, 8.47, 6.06], [10.08, 2.49, 9.57], [10.55, 2.06, 6.17], [0.79, 3.29, 3.89], [10.09, 5.68, 3.3], [10.51, 0.32, 1.91], [4.11, 7.47, 6.06], [4.59, 3.37, 1.64], [8.0, 0.25, 5.4], [8.34, 8.0, 8.21], [1.44, 4.21, 8.96], [8.26, 6.7, 10.53], [8.19, 1.29, 0.75], [10.66, 10.08, 7.74], [2.76, 9.52, 8.05], [5.33, 7.25, 8.91], [4.58, 9.33, 1.17], [4.19, 0.72, 10.89], [1.9, 4.74, 1.08], [7.17, 9.37, 10.85], [2.98, 1.89, 4.05], [5.76, 0.64, 2.07], [6.26, 6.35, 4.36], [6.82, 2.55, 6.63], [5.6, 10.57, 8.64], [4.76, 0.77, 5.76], [2.25, 6.14, 7.45], [10.93, 6.47, 9.07], [6.14, 3.44, 3.97], [3.66, 4.64, 3.9], [6.38, 9.19, 6.28], [8.72, 4.24, 5.29], [4.66, 4.66, 10.0], [2.63, 7.37, 9.9], [10.04, 9.29, 10.54], [7.23, 4.4, 1.28], [2.41, 3.28, 6.28], [2.89, 7.04, 1.95], [1.44, 9.43, 0.95], [4.02, 2.36, 8.65], [1.85, 2.12, 0.8]], "Si": [[8.96, 0.76, 2.12], [0.9, 5.54, 8.08], [1.34, 8.1, 4.57], [4.48, 0.01, 1.36]], "Zn": [[9.03, 6.06, 8.61], [9.33, 9.06, 6.87], [4.49, 2.77, 10.75], [9.33, 7.28, 3.98], [3.53, 7.63, 8.12], [1.36, 0.38, 1.16], [6.28, 8.61, 8.09]]}}, "density": {"method": "The volume that VASP's r²SCAN+rVV10 gave after the learned potential's quench.", "known_error": "It was 4% from the measured density (root mean square) in 45 oxide glasses and dense films.", "g_per_cm3": 5.88}, "thermal_conductivity": {"method": "Calculated by the harmonic theory of Allen and Feldman, in r²SCAN+rVV10 without spin, by our plane-wave PAW DFT code. That relaxed the cell's atoms again at its volume, to 0.003 eV/Å, and found its force constants by perturbation theory, at 500 eV and Γ. They were interpolated to 4×4×4 wavevectors, with the long-ranged forces of the Born charges. A mode's diffusivity sums its couplings to the others by the heat flux, and we gave that sum's delta function a Gaussian's standard deviation of 0.99 meV, which is four spacings of the lower half of the modes. The modes have Bose–Einstein statistics, and the structure is frozen at every temperature. Anharmonicity, the long free paths of sound waves, any electrons' heat and a film's interfaces are left out.", "known_error": "It usually reads low, and it failed its check on films. For about 55 bulk oxide glasses at room temperature, it gave a median 0.8 of the measured value, and 0.65 to 1.1 for eight in ten. About a quarter of those were measured as diffusivities, which we multiplied by our own heat capacities. For 19 oxide and nitride films the median was 0.8 too, but that range was 0.5 to 1.6, and it predicted the changes between one laboratory's films no better than assuming none. In–Zn and In–Ga–Zn oxides read 0.45 to 0.75, and no oxide of Hf or Zr could be checked. Other temperatures are nearly unchecked, and the cold values can be much lower still, as Si₃N₄'s was at 100 K.", "at_300_k_w_per_m_k": 0.716, "along_x_y_and_z_at_300_k_w_per_m_k": [0.735, 0.718, 0.696], "by_temperature_w_per_m_k": {"100 K": 0.428, "150 K": 0.547, "200 K": 0.626, "250 K": 0.68, "300 K": 0.716, "400 K": 0.761, "500 K": 0.785, "600 K": 0.799}}, "dielectric_response": {"method": "Perturbation theory in r²SCAN+rVV10 by our DFT code, on a shifted 2×2×2 mesh, with the ions' part from the harmonic modes at Γ. One soft mode can dominate that part in a cell.", "known_error": "These weren't themselves checked against measurements. In 356 oxide cells both constants were a median 2% above those of a method in VASP, whose static constant erred by about 25% against measured oxides. That one was 1.6 to 1.8 times too high for five of nine films with much La or Zr, and only 0.4 to 0.6 of the four highest measured constants, those of Nb₂O₅, SrTa₂O₆, LaLuO₃ and a bismuth borate.", "electronic_dielectric_constant": 3.98, "static_dielectric_constant": 13.5, "mean_born_charges_e": {"Ga": 2.85, "In": 3.21, "O": -2.03, "Si": 3.26, "Zn": 2.17}}, "run_times": ["r²SCAN+rVV10 relaxation, perturbation theory with a field and Allen–Feldman sums in our DFT code (101 atoms): 716 s on 16 vCPUs (AMD EPYC)."]}